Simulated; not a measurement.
{"formula": "TlUBr4", "space_group": "C2/c", "property": "effective masses", "method": {"name": "r²SCAN+U without spin–orbit coupling or phonons, as the bare bands' conductivity masses, averaged over each edge's carriers at 300 K", "program": "The DFT code and BoltzTraP2 26.3.1", "known_error": "We have no test on magnets or on f bands, whose masses depend strongly on the functional and the U."}, "notes": ["A carrier's mass is the harmonic mean over directions.", "The distance to the next band is the least at one k-point, among the states within 0.1 eV of the edge.", "A density-of-states mass is that of one band with both spins which would hold as many carriers.", "The moments are held in their order, which a real crystal may have lost at 300 K. Another order, even of nearly the same energy, can halve or double a heavy mass.", "Values are capped at 50 mₑ. A heavier mass is only rough, and the interpolation's noise can make it far too light.", "These masses can depend strongly on the U, and with the same U two codes differed by a quarter in one of our tests. Real carriers in such a crystal may hop as small polarons, which are left out.", "In reality an actinide's 5f bands are much changed by spin–orbit coupling and by correlation, which are left out, so the figures for any edge that is made of them are only a rough guide.", "Coordinates of k are in the reciprocal axes of the conventional cell.", "The remaining notes are on the crystal's structure and ground state.", "The ground state's moments on uranium are the spins alone, without the orbital moments that spin–orbit coupling brings. The real moments on uranium, and their order, may be quite different, or they may vanish.", "The ground state's two gaps alone don't show whether spin–orbit coupling has inverted the bands.", "In our tests on UO₂, CeO₂ and CeF₃, the gap in r²SCAN+U was about 1 to 3 eV too narrow (against the measured gaps in Chen and Kaltsoyannis, J. Phys. Chem. C 126, 11426, 2022; Lukens et al., Chemical Science, 2023; and Itoh et al., Journal of Luminescence, 2009).", "r²SCAN+U can choose the wrong magnetic order, or give one to a crystal that really has none."], "caution": "Some of these results are doubtful; see the notes after them.", "values": {"electron_mass_mₑ": 0.24, "electron_masses_by_direction_mₑ": {"along c": 0.079, "normal to the bc plane": "over 50", "along b": "over 50"}, "electron_density_of_states_mass_mₑ": 2.4, "effective_density_of_conduction_states_at_300_K_per_cm3": 9.4e+19, "conduction_bottom_at": "zone-boundary point k = (0, 1, 0)", "distance_to_the_next_conduction_band_of_its_spin_eV": 1.45, "distance_to_the_conduction_bottom_of_the_other_spin_eV": 1.21, "hole_mass_mₑ": 0.3, "hole_masses_by_direction_mₑ": {"along c": 0.1, "along b": 8.1, "normal to the bc plane": 16}, "hole_density_of_states_mass_mₑ": 1.2, "effective_density_of_valence_states_at_300_K_per_cm3": 3.5e+19, "valence_top_at": "zone-boundary point k = (0, 1, 0)", "distance_to_the_next_valence_band_of_its_spin_eV": 0.1, "distance_to_the_valence_top_of_the_other_spin_eV": 1.44}, "structure": {"cell": {"a": 9.739, "b": 14.146, "c": 7.108, "beta": 121.71}, "sites": [["Tl", "4e", 0, 0.1354, 0.25], ["U", "4e", 0, 0.5013, 0.25], ["Br", "8f", 0.098, 0.3358, 0.5681], ["Br", "8f", 0.218, 0.0586, 0.7935]], "relaxed_in": "r²SCAN+U (U = 1 eV on uranium)", "starting_structure": "a calculated one from the Alexandria database"}, "ground_state": {"method": "r²SCAN+U", "program": "dft", "energy_above_hull_meV_per_atom": 80, "magnetic_order": "ferromagnetic", "kind_of_order_is_decided_in_this_method": false}, "notes_on_the_results": {"notes": ["Electrons, whose edge lies at the zone-boundary point k = (0, 1, 0): 0.079 mₑ along c, 78 normal to the bc plane and 350 along b, with a harmonic mean of 0.24. Their density-of-states mass, that of one band with both spins which would hold as many carriers as all their valleys do, is 2.42 mₑ. At the edge's own wavevector, the next band of its spin lies 1.54 eV higher. Among the states within 0.1 eV of the edge, that vertical distance falls to about 1.45 eV. The other spin's edge lies about 1.21 eV higher.", "HSE06 puts the conduction bottom at Γ, so the electrons' masses may differ from these.", "HSE06 puts the valence top at Γ, so the holes' masses may differ from these.", "A check of the slopes at some points suggests that the interpolation makes the electrons about 10% too heavy.", "A check of the slopes at some points suggests that the interpolation makes the holes about 9% too heavy.", "The remaining notes are on the crystal's structure and ground state.", "The magnetic order is undecided, since the lowest states are too close to rank with confidence."]}, "run_times": {"this_property": ["r²SCAN+U single point with band energies, 7 runs (12 atoms, 128 k-points, spin-polarised): from 39 s (bands at 147 k-points) to 2.2 min (bands at 264 k-points) on 16 vCPUs, summing to 9.9 min.", "BoltzTraP2, band interpolation and Boltzmann transport (12 atoms, 5 bands, 697 irreducible k-points): 14 s on 4 vCPUs (AMD EPYC).", "Together these used 2.7 vCPU-hours."]}}